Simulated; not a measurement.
{"formula": "VCrP2", "space_group": "Pmc2_1", "property": "Bader charges", "method": {"name": "r²SCAN, with Bader's analysis of the density", "program": "our DFT code", "known_error": "In our tests on over 100 crystals, our DFT code's and VASP's mean charges of an element differed by 0.01 e in the median, and by about 0.3 e at most, in perchlorates, where our DFT code's match a calculation with all the electrons."}, "notes": ["Sites are numbered by element in the order of the structure's list, and are given only where an element's atoms differ by 0.05 e or more.", "A Bader charge is not an oxidation state: in a salt it's usually smaller, and in an alloy it also counts how the atoms share the space.", "Our own script averages the atoms' charges, and gives any maximum of the density on a bond between two like atoms of a non-metal or metalloid to those atoms.", "Electrons between the atoms, as in an electride, count as an atom's unless the density has a maximum there.", "The remaining notes are on the crystal's structure and ground state.", "r²SCAN puts the magnetic metals Cr, Fe and Co too low in energy beside many of their compounds, so one that has been made can seem unstable, most of all where that element is among its competing phases.", "r²SCAN can give a metal moments that are too large, or that the real one lacks, and can choose the wrong order."], "caution": "The crystal's structure or ground state is in some doubt; see the notes after the results.", "values": {"mean_charges_e": {"V": 1.21, "Cr": 1.02, "P": -1.12}, "charges_of_unlike_sites_e": {"P1": -1.08, "P2": -1.15}, "mean_basin_volumes_Å3": {"V": 9.7, "Cr": 9.9, "P": 18.5}}, "structure": {"cell": {"a": 3.38, "b": 6.012, "c": 5.564}, "sites": [["V", "2a", 0, 0.0485, 0], ["Cr", "2b", 0.5, 0.4646, 0.0132], ["P", "2a", 0, 0.328, 0.3005], ["P", "2b", 0.5, 0.1721, 0.7179]], "relaxed_in": "r²SCAN", "starting_structure": "a calculated one from the Materials Project"}, "ground_state": {"method": "r²SCAN", "program": "our DFT code", "energy_above_hull_meV_per_atom": 5, "magnetic_order": "antiferromagnetic"}, "notes_on_the_results": {"notes": ["The remaining notes are on the crystal's structure and ground state.", "The ground state's bands, in r²SCAN, touch or overlap only slightly, and that functional can close a real gap."]}, "run_times": {"this_property": ["Our DFT code, r²SCAN single point with Bader charges (16 atoms, 396 k-points, spin-polarised): 38 s on 16 vCPUs (AMD EPYC)."]}}